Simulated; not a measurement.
{"formula": "Ca5Ge3H", "space_group": "I4/mcm", "property": "electron–phonon coupling and superconductivity", "method": {"name": "An attempt at harmonic phonons and their coupling to the electrons by linear response in r²SCAN, without spin–orbit coupling, and then at the isotropic Eliashberg equations, with an assumed μ* of 0.13, the conventional value (arXiv:cond-mat/9604124), which we take at the phonons' root mean square energy", "program": "dft", "known_error": "In our tests on 39 superconductors it gave 0.3 to 5.5 times the measured transition temperature, and typically 1.3 times, on 20 its λ was typically 1.5 times the value inferred from experiment, and a few metals that hardly superconduct, or don't, got transitions of up to 12 K."}, "notes": ["The DFT code relaxed the crystal again in r²SCAN, where its volume is the same. Linear response gave its harmonic phonons and their coupling to the electrons, on a mesh that stands for a supercell 14 Å wide. The electrons' smearing of 0.4 eV, with which the phonons were calculated, can hide a weak charge-density wave. For the sums over the Fermi surface, the phonons and their coupling were interpolated onto a much denser mesh."], "caution": "Some of these results are doubtful; see the notes after them.", "values": {"electron_phonon_coupling_lambda": null, "superconducting_temperature_K": null}, "structure": {"cell": {"a": 7.691, "c": 14.551}, "sites": [["Ca", "4c", 0, 0, 0], ["Ca", "16l", 0.1667, 0.6667, 0.1498], ["Ge", "4a", 0, 0, 0.25], ["Ge", "8h", 0.3839, 0.8839, 0], ["H", "4b", 0, 0.5, 0.25]], "relaxed_in": "r²SCAN", "starting_structure": "a calculated one from the Materials Project"}, "ground_state": {"method": "r²SCAN", "program": "dft", "energy_above_hull_meV_per_atom": 0, "magnetic_order": "ferromagnetic"}, "notes_on_the_results": {"notes": ["No value is given. The ground state has moments, which a run in PBEsol didn't keep, and this calculation is of the crystal without them.", "Its Fermi surface has features that are too fine for the mesh. There were 2 runs, in which the phonons' mesh, the k-points and the Fermi surface's mesh stood for supercells of the following widths. At 14, 29 and 86 Å, the Fermi surface wasn't well resolved, and λ was 0.42. At 14, 29 and 115 Å, the same happened. No larger mesh was tried, by our limits on a calculation's memory and time. The run's numbers follow all the same. They may be far off.", "Coupling: λ = 0.42, with 0.94 states per eV per atom at r²SCAN's Fermi level. The density of states is averaged over much less than 0.1 eV, and a mean over that range differs from it. The phonons that couple have a logarithmic mean of 14.8 meV and a root mean square of 19.8 meV, so λ⟨ω²⟩ = 165 meV². That product goes inversely as the mass of the atoms that move, so it weighs light atoms most, and compares the strength of scattering only between crystals of like masses. The highest phonon is 110.5 meV.", "Phonons under 16.1 meV give half of λ. By wavevector, the 46% of the zone that couples most strongly gives half. The three lowest of the 54 branches give 17%. By the atoms that move, Ca gives 0.27, Ge gives 0.15 and H gives 0.00.", "Transition: the isotropic Eliashberg equations give 0.40 K with an assumed repulsion of μ* = 0.13 at the phonons' root mean square energy, 0.85 K with 0.10 and 0.15 K with 0.16. McMillan's formula gives 0.45 K, and Allen and Dynes's 0.46 K.", "The anisotropic equations, which let the gap vary over the Fermi surface as it can in a clean crystal, and follow the density of states away from the Fermi level, give 0.48 K. At a quarter of that temperature, the middle 90% of the states at the Fermi level have gaps of 0.047 to 0.089 meV, a spread of 60% of their mean. With a transition under 1 K, that spread is unsure, and isn't among the values.", "The coupling makes the electrons 1 + λ = 1.42 times as heavy, and with that their heat capacity over the temperature is γ = 28.32 mJ/(mol K²) per formula unit. The bands alone give a plasma energy of E = 1.6 eV and a Fermi speed of v = 0.16 × 10⁶ m/s, in the mean over directions. Without defects, the London penetration depth is then ħc√(1 + λ)/E = 143 nm. Mitrović's fit gives a superconducting gap of Δ = 0.0611 meV for the isotropic transition, and so a coherence length of ħv/(πΔ(1 + λ)) = 391 nm.", "With an eighth of the points on the mesh for the Fermi surface, λ comes out 1% higher, and the transition within 0.1 K. The density of states on the mesh for the Fermi surface is 16% below the converged one, so λ is probably about as much too low. The figure that is given for the states at the Fermi level is the converged one, and not the mesh's. These numbers are from the run at 14, 29 and 115 Å. The phonons were calculated directly at none of the wavevectors that would double the primitive cell, so an instability there could be missed.", "The Fermi level lies on a narrow peak, where the density of states is 70% above its mean over about 0.2 eV either way. The smeared phonons don't feel that peak, and scattering would wash it out, so λ may be too high.", "The remaining notes are on the crystal's structure and ground state.", "DFT often gives a metal weak moments that the real one lacks, so this one's may not be real."]}, "run_times": {"this_property": ["r²SCAN single point, 2 runs (18 atoms): 12 s (3×3×3 k-mesh) and 35 s (200 k-points) on 4 vCPUs (Intel Xeon).", "r²SCAN relaxation (18 atoms, 5×5×5 k-mesh, 5 steps): 15 s on 16 vCPUs (Intel Xeon).", "r²SCAN DFPT electron–phonon coupling with its ground state, Boltzmann resistivity and Eliashberg equations, 2 runs (18 atoms, 72 k-points, 9-point q-mesh): 74 min (1,944-point fine k- and q-mesh) and 77 min (4,608-point fine k- and q-mesh) on 60 vCPUs (Intel Xeon).", "Together these used 151 vCPU-hours."]}}